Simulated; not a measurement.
{"series": "Interstitials at the 90° Shockley partial (As core; double period) in AlAs", "what_changes": "the defect", "about": "These values are gathered from the members' own records, and the series may have further members that aren't given here. A pair of members is compared in the methods that have both. The methods disagree on it if two put it in opposite orders, each by more than any stated margin, and it's otherwise too close to tell if one is within that margin. Signs are counted likewise. A percentage is null where the mean size is within the margin. Agreement between methods doesn't show that they're right.", "quantities": [{"quantity": "the binding energy at the best place found, with the Fermi level at mid-gap unless a note says otherwise, in eV (positive for attraction)", "methods_and_checks": ["Plane-wave PAW DFT, on periodic arrays of dislocations 1 to 4 nm apart. r²SCAN relaxed the structures, and the other methods are single points. This kind of calculation missed its small check against measurements. In Si, r²SCAN binds neutral O 44% and neutral B 90% more strongly than measured, and neutral Au 53% more weakly, though measurements average over sites. A weaker check of sites, mostly against images of nitride alloys, passed with 9 of 10: in eight cases in GaN, AlN and diamond (four from one experiment) r²SCAN puts the solute on the observed side of the core, as its size alone would, and in GaN it picks the dislocation that gathers more Al, but not the one that gathers more Mg. Binding energies in other hosts, and the charge levels, are unchecked."], "members": [{"member": "H", "note": "Its charge is −1 at the core and −1 in the perfect crystal. Its record lists doubts.", "r²SCAN": 1.32, "HSE06": 1.28, "dielectric-dependent r²SCAN hybrid": 1.38}, {"member": "Li", "note": "Its charge is −1 at the core and +1 in the perfect crystal. Its record lists doubts."}, {"member": "Be", "note": "Its charge is −2 at the core and +2 in the perfect crystal. Its record lists doubts.", "r²SCAN": 2.46, "HSE06": 1.99, "dielectric-dependent r²SCAN hybrid": 2.4}, {"member": "O", "note": "Its charge is −2 at the core and 0 in the perfect crystal. Its record lists doubts.", "r²SCAN": 2.28, "HSE06": 2.0, "dielectric-dependent r²SCAN hybrid": 2.13}, {"member": "F", "note": "Its charge is −1 at the core and −1 in the perfect crystal. Its record lists doubts.", "HSE06": 1.09, "dielectric-dependent r²SCAN hybrid": 1.11}, {"member": "Ni", "note": "Its charge is −2 at the core and 0 in the perfect crystal. Its record lists doubts."}, {"member": "Cu", "note": "Its charge is −1 at the core and +1 in the perfect crystal. Its record lists doubts.", "dielectric-dependent r²SCAN hybrid": 1.0}, {"member": "Zn", "note": "Its charge is −2 at the core and +2 in the perfect crystal. Its record lists doubts.", "r²SCAN": 2.35, "HSE06": 1.87, "dielectric-dependent r²SCAN hybrid": 2.26}]}]}